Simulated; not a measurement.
{"formula": "Co3Fe(PO4)4", "space_group": "Pm", "property": "electronic permittivity and Born charges", "method": {"name": "HSE06 perturbation theory, with the ions held, on the structure from r²SCAN+U (U = 2.3 eV on Co and 2.5 eV on Fe), in its magnetic order", "program": "dft", "known_error": "In our tests of HSE06 on 15 magnetic insulators, beside four in which it gave no value or didn't finish, the electronic permittivity was typically 6% from the measured one, and no crystal's mean error was much over 10%, except in two compounds of Eu, whose values were 20 and 51% too high."}, "notes": ["The indices and the reflectance, at normal incidence, hold well below the gap and above the vibrations, and the polarisability is by Clausius and Mossotti's relation. A single permittivity is a mean over directions, and the single index and the reflectance follow from the mean electronic permittivity. The principal indices are listed lowest first, and the birefringence is their spread.", "Tensors have x along a and y in the plane of a and b, and a Born tensor is that of the atom at its site's listed position, with a row for each direction of the field. An element's sites are numbered in the structure's order.", "The structure's stability wasn't tested in HSE06.", "The remaining notes are on the crystal's structure and ground state.", "In our tests on oxides, the gap in r²SCAN with a U missed measured ones by 0.5 eV on average, and was about as often too wide as too narrow.", "r²SCAN+U can choose the wrong magnetic order, or give one to a crystal that really has none."], "caution": "The crystal's structure or ground state is in some doubt; see the notes after the results.", "values": {"electronic_permittivity": 4.03, "refractive_index": 2.01, "principal_refractive_indices": [1.86, 2.005, 2.147], "birefringence": 0.287, "reflectance_below_the_gap": 0.112, "electronic_polarisability_Å3_per_formula_unit": 32.4, "electronic_permittivity_tensor": [[4.05, 0, 0.14], [0, 3.46, 0], [0.14, 0, 4.58]], "born_charges_e": [{"site": "Co1", "mean": 4.01, "tensor": [[4.01, 0, -0.32], [0, 3.52, 0], [-1.01, 0, 4.49]]}, {"site": "Co2", "mean": 4.01, "tensor": [[3.85, 0, 0.33], [0, 3.48, 0], [0.96, 0, 4.7]]}, {"site": "Co3", "mean": 3.84, "tensor": [[3.99, 0, 0.52], [0, 3.46, 0], [0.91, 0, 4.07]]}, {"site": "Fe", "mean": 3.86, "tensor": [[3.67, 0, -0.13], [0, 3.8, 0], [-0.57, 0, 4.12]]}, {"site": "P1", "mean": 4.54, "tensor": [[4.66, 0, 0.78], [0, 3.16, 0], [-1.23, 0, 5.79]]}, {"site": "P2", "mean": 4.71, "tensor": [[4.56, 0, -0.62], [0, 3.41, 0], [1.33, 0, 6.15]]}, {"site": "P3", "mean": 4.37, "tensor": [[4.73, 0, -0.34], [0, 3.23, 0], [1.05, 0, 5.15]]}, {"site": "P4", "mean": 4.25, "tensor": [[3.87, 0, 0.71], [0, 3.3, 0], [-0.6, 0, 5.58]]}, {"site": "O1", "mean": -2.22, "tensor": [[-3.17, 0, -1.2], [0, -1.02, 0], [-1.93, 0, -2.48]]}, {"site": "O2", "mean": -2.15, "tensor": [[-3.27, 0, 1.18], [0, -0.99, 0], [1.74, 0, -2.19]]}, {"site": "O3", "mean": -2.33, "tensor": [[-1.28, 0, -0.53], [0, -1.06, 0], [-0.5, 0, -4.66]]}, {"site": "O4", "mean": -2.41, "tensor": [[-1.31, 0, 0.48], [0, -1.1, 0], [0.51, 0, -4.81]]}, {"site": "O5", "mean": -2.19, "tensor": [[-1.33, 0, 0.2], [0, -1.12, 0], [0.34, 0, -4.11]]}, {"site": "O6", "mean": -2.21, "tensor": [[-1.25, 0, -0.6], [0, -1.09, 0], [-0.52, 0, -4.29]]}, {"site": "O7", "mean": -1.96, "tensor": [[-2.83, 0, 0.94], [0, -1.07, 0], [1.29, 0, -1.97]]}, {"site": "O8", "mean": -2.16, "tensor": [[-3.39, 0, -1.31], [0, -1.01, 0], [-1.58, 0, -2.07]]}, {"site": "O9", "mean": -1.97, "tensor": [[-1.99, -0.13, 0.54], [-0.26, -2.35, -0.42], [0.33, -0.26, -1.58]]}, {"site": "O10", "mean": -1.93, "tensor": [[-1.76, 0.09, -0.55], [0.22, -2.36, -0.44], [-0.44, -0.37, -1.67]]}, {"site": "O11", "mean": -1.98, "tensor": [[-2.03, 0.11, -0.65], [0.28, -2.26, -0.37], [-0.32, -0.31, -1.67]]}, {"site": "O12", "mean": -2.09, "tensor": [[-1.98, -0.12, 0.62], [-0.3, -2.48, -0.44], [0.35, -0.35, -1.81]]}]}, "structure": {"cell": {"a": 4.801, "b": 5.819, "c": 9.661, "beta": 90.58}, "sites": [["Co", "1a", 0, 0, 0], ["Co", "1a", 0.403, 0, 0.503], ["Co", "1b", 0.4965, 0.5, 0.9616], ["Fe", "1b", 0.8954, 0.5, 0.4597], ["P", "1a", 0.5581, 0, 0.8251], ["P", "1a", 0.8469, 0, 0.3236], ["P", "1b", 0.0639, 0.5, 0.1368], ["P", "1b", 0.3376, 0.5, 0.6406], ["O", "1a", 0.1598, 0, 0.353], ["O", "1a", 0.2457, 0, 0.8523], ["O", "1a", 0.5996, 0, 0.668], ["O", "1a", 0.8007, 0, 0.1673], ["O", "1b", 0.1105, 0.5, 0.2921], ["O", "1b", 0.2898, 0.5, 0.7969], ["O", "1b", 0.6467, 0.5, 0.6132], ["O", "1b", 0.7503, 0.5, 0.1073], ["O", "2c", 0.2129, 0.2933, 0.0666], ["O", "2c", 0.1849, 0.2945, 0.5693], ["O", "2c", 0.7108, 0.2063, 0.8935], ["O", "2c", 0.6979, 0.2059, 0.3947]], "relaxed_in": "r²SCAN+U (U = 2.3 eV on Co and 2.5 eV on Fe)", "starting_structure": "a calculated one from the Materials Project"}, "ground_state": {"method": "r²SCAN+U", "program": "dft", "energy_above_hull_meV_per_atom": 44, "magnetic_order": "ferrimagnetic", "kind_of_order_is_decided_in_this_method": false}, "notes_on_the_results": {"notes": ["The remaining notes are on the crystal's structure and ground state.", "The magnetic order is undecided, since the lowest states are too close to rank with confidence."]}, "run_times": {"this_property": ["HSE06 single point (24 atoms, 18 k-points, spin-polarised): 4.2 min on 16 vCPUs (AMD EPYC).", "HSE06 DFPT permittivity and Born charges with their ground state (24 atoms, 18 k-points, further k-points of its own for the field's response, spin-polarised): 3.1 min on 32 vCPUs (AMD EPYC).", "Together these used 2.8 vCPU-hours."]}}